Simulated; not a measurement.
{"formula": "Sc3GaO6", "space_group": "R-3", "property": "point defect", "of": {"defect": "Ga on Sc's site"}, "method": {"name": "DD-RSH-CAM supercell at one k-point, with the atoms held where r²SCAN left them after a search in PBEsol, and corrected for its size", "program": "VASP 6.6.1, with our DFT code for the band gap and the permittivities, and pydefect 0.10.1 for the correction", "known_error": "This sort of defect wasn't checked systematically, but donors' levels deeper than 0.1 eV were 0.4 eV from measured ones on average, and anion vacancies' 0.2 eV."}, "notes": ["Charges from +2 to −2 were calculated, in a supercell of 80 atoms whose images lie 10.2 Å apart. There, at one mean-value k-point, away from Γ, VASP relaxed 16 defect structures with PBEsol, and then, with r²SCAN, the best at each charge that the defect held. A relaxation stops, often at its first step in the second functional, once it is predicted to gain under 4 meV more in the first or 8 meV in the second, and that gain is counted. One that runs out of steps may have up to 50 meV left. The size correction (after Kumagai and Oba) uses a static permittivity of 12.9 to 14.4 by axis.", "An electron that might trap itself beside it wasn't sought. This Ga has no valence electron left to give once the defect's charge is 0, so at +2 the further holes are on the host's atoms, some of which may have formed a new bond. Only the nearest neighbours are listed, so longer bonds may be left out.", "The remaining notes are on the crystal's structure and ground state.", "The gap in r²SCAN is typically 20 to 30% too narrow, by our tests."], "caution": "Some of these results are doubtful; see the notes after them.", "structure": {"cell": {"a": 8.773, "c": 10.228}, "sites": [["Sc", "18f", 0.0421, 0.2673, 0.2057], ["Ga", "3a", 0, 0, 0], ["Ga", "3b", 0, 0, 0.5], ["O", "18f", 0.0253, 0.2077, 0.4006], ["O", "18f", 0.0272, 0.1867, 0.8791]], "relaxed_in": "r²SCAN", "starting_structure": "a calculated one from the Alexandria database"}, "values": {"host_band_gap_eV": 7.82, "stable_charges": null, "transition_levels": [{"charges": "+2/0", "above_valence_band_eV": 1.81, "below_conduction_band_eV": 6.01}, {"charges": "0/-2", "above_valence_band_eV": null, "below_conduction_band_eV": null}]}, "ground_state": {"method": "r²SCAN", "program": "our DFT code", "energy_above_hull_meV_per_atom": 11, "magnetic_order": "none"}, "notes_on_the_results": {"notes": ["VASP then ran DD-RSH-CAM on five of the defect's structures and on the perfect cell, with the atoms held. Those are the states that were stable in r²SCAN or might become so, and the hybrid hasn't tested any other charge. The valence-band top is the perfect cell's highest level, moved by r²SCAN's step from its k-point to the true top, and the gap of 7.8 eV is DD-RSH-CAM's by our DFT code. DD-RSH-CAM's share of exact exchange falls from 100% at short range to 24% at long range, which is the inverse of the crystal's electronic permittivity, and is half way between at 0.3 Å.", "The study in r²SCAN has these doubts. At a charge of −2, but for the move of the conduction-band bottom to HSE06's, electrons are bound hardly more deeply than in the perfect crystal, if at all, and may lie on the host. So that charge isn't counted. By this method a hole also traps itself in the perfect crystal, by 0.46 eV, so no more than the rest of its depth binds it to the defect. Whether a charge more negative than 0 is stable isn't known, since that turns on an energy that this method can't give. The hybrid ran only on its structures, so a level beside a charge of −2 isn't settled here either.", "As the Fermi level rises through the gap, the defect's charge seems to go from +2 to 0, then −2. (+2/0) lies 1.81 eV above the valence-band top and 6.01 eV below the conduction-band bottom. It takes more than one electron at once, but there the charge +1 lies 0.07 eV higher, so near that a negative U isn't shown. (0/−2) isn't settled, and came out 6.60 eV above the valence-band top and 1.22 eV below the conduction-band bottom. It takes more than one electron at once (negative U), and there the charge −1 lies 0.42 eV higher.", "Counting from the valence-band top, the study from r²SCAN's energies, in HSE06's gap of 6.3 eV, has (+2/+1) unsettled at 0.51 eV; (+1/0) at 0.89 eV; (0/−2) at 5.52 eV. That puts (+1/0) 5.37 eV and (0/−2) 0.74 eV below HSE06's conduction-band bottom. That study's energy at a charge of +1 isn't plain r²SCAN's, whose self-interaction tends to spread a carrier. The trapped hole's energy is taken from its orbital, as calculated in the same structure without that carrier. Not all of that study's levels are settled.", "At a charge of 0, it has 6 O at 1.96 to 2.13 Å, where Sc had 6 O at 2.05 to 2.18 Å. At a charge of −2, it has 6 O at 2.16 to 2.63 Å, where Sc had 6 O at 2.05 to 2.18 Å. At a charge of +2, it has 5 O at 1.89 to 1.99 Å, where Sc had 6 O at 2.05 to 2.18 Å (of which 1 O is now 2.59 Å away), and lies 0.5 Å off the site, and one O atom has moved 1.2 Å off its site.", "At a charge of +2, DD-RSH-CAM leaves a force of 1.4 eV/Å, net of any in the perfect cell, on an atom, so that state might gain up to some tenths of an eV by relaxing. With self-interaction taken out, the study in r²SCAN traps a hole 0.89 eV from the valence-band top, at a charge of +1. Methods can differ by half an eV or more on such a carrier, even on one structure.", "In the study in r²SCAN, but for the move of the valence-band top to HSE06's, the last hole at a charge of +2 is bound hardly more deeply, if at all, than one that traps itself in the perfect crystal, which gains 0.46 eV with its self-interaction avoided. So it may belong or pass to the host, and that charge may not be stable. In our tests on nine oxides of Zn, Cd or main-group metals, DD-RSH-CAM's gap was always wider than the measured one, by 0.7 eV on average. So this gap may be too wide, and levels may lie nearer one edge or both than is given.", "The remaining notes are on the crystal's structure and ground state.", "Learned potentials relaxed some other structures of this formula and put them higher, and DFT didn't calculate them, so one may still be lower."]}, "run_times": {"this_property": ["Our DFT code, r²SCAN DFPT permittivity and Born charges with their ground state (20 atoms, 54 k-points, further k-points of its own for the field's response): 3 s on one H100 GPU.", "Our DFT code, RPA@r²SCAN dielectric matrix at one q-point with its ground state (20 atoms, 4 k-points, 948 empty bands, 150 eV screening cutoff): 20 s on 16 vCPUs (AMD EPYC).", "Our DFT code, DD-RSH-CAM single point (20 atoms, 3×3×3 k-mesh): 47 s on 16 vCPUs (AMD EPYC).", "Our DFT code, DD-RSH-CAM's screened stand-in single point with band energies (20 atoms, 3×3×3 k-mesh, bands at 4 k-points): 1.7 min on 16 vCPUs (AMD EPYC).", "Our DFT code, r²SCAN single point (20 atoms, 54 k-points): 9 s on 4 vCPUs (Intel Xeon Platinum 8259CL).", "Our DFT code, HSE06 single point with band energies (20 atoms, 3×3×3 k-mesh, bands at 4 k-points): 95 s on 16 vCPUs (Intel Xeon).", "Our DFT code, r²SCAN single point with band energies (20 atoms, 81 k-points, bands at 4 k-points): 8 s on 4 vCPUs (Intel Xeon 6975P-C).", "Our DFT code, r²SCAN DFPT Γ-point phonons, permittivity and Born charges with their ground state (20 atoms, 54 k-points, further k-points of its own for the field's response): 75 s on 4 vCPUs (AMD EPYC 9R45).", "pydefect, finite-size charge corrections, 28 runs: 2 to 6 s each on 4 vCPUs, summing to 74 s.", "Its runs, timed or not, include those on the perfect crystal, and the semilocal search for the defect's structures."]}}